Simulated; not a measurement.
{"material": "amorphous Si₆₆C₃₄ at 2.531 g/cm³", "nominal_atomic_percent": {"C": 34.0, "Si": 66.0}, "how_its_cells_were_made": "Learned potentials (NEPs) cooled 6 melts of about 100 atoms (starting temperature 3100 to 3700 K) at 7.1 to 110 K/ps, at the stated density. Of several coolings of each, the amorphous one of lowest energy was annealed by the learned potential PET-MAD. The amorphous ones were 1 from NEP89 and 5 from the NEP fitted to PBEsol. VASP, in r²SCAN+rVV10 without spin, then relaxed each glass's atoms at 0 K. Springs hindered gas molecules from forming while it was hot. The density is an input. So fast a quench leaves far more dangling bonds than a real film has, and the composition may really crystallise or unmix.", "cells": 6, "density": {"method": "It's an input.", "g_per_cm3": 2.53}, "pressure": {"method": "The static pressure at that density, in r²SCAN+rVV10 by our DFT code.", "known_error": "It was within 1.5 GPa of VASP's in 19 films. It depends on the quench, and isn't a prediction of a deposited film's stress.", "gpa": -5.8}, "thermal_conductivity": {"method": "Calculated by the harmonic theory of Allen and Feldman, in r²SCAN+rVV10 without spin, by our plane-wave PAW DFT code. That relaxed each cell's atoms again at its volume, to 0.003 eV/Å, and found its force constants by perturbation theory, at 500 eV and the k-point (¼, ¼, ¼). They were interpolated to 4×4×4 wavevectors, with the long-ranged forces of the Born charges. Those forces are left out in cells 1, 2, 3, 4 and 6, where the filled and empty levels at that k-point, which may be a defect's, lie within 0.5 eV, and the levels there are smeared by 0.05 eV. A mode's diffusivity sums its couplings to the others by the heat flux, and we gave that sum's delta function a Gaussian's standard deviation of 1.3 to 1.4 meV, which is four spacings of the lower half of the modes. The modes have Bose–Einstein statistics, and the structure is frozen at every temperature. Anharmonicity, the long free paths of sound waves, any electrons' heat and a film's interfaces are left out.", "known_error": "It failed its check, and can read far too low. For 17 films of silicon nitride, silicon and carbon at room temperature, it gave a median 0.7 of the measured value, and 0.4 to 1.0 for eight in ten. It told them apart no better than one constant does. Hydrogenated silicon came out at a third of the measured value, and a bulk diamond-like carbon at under a tenth. Three carbon films read 0.8 to 1.5 at room temperature, and 0.4 to 0.9 at 100 K.", "numerical_tests": "In tests on ten networks' cells, more k-points moved the value at 300 K by 1% or less, and the Born charges' forces by up to 3%. Twice the atoms raised silicon's by 11%. VASP's force constants, with our own sum, agreed within about 1% in one cell.", "cautions": ["Some of these results are doubtful; see the notes after them."], "at_300_k_w_per_m_k": 0.882, "its_standard_error_over_the_cells": 0.02, "by_cell_at_300_k_w_per_m_k": {"1": 0.925, "2": 0.89, "3": 0.807, "4": 0.901, "5": 0.911, "6": 0.856}, "thermal_diffusivity_at_300_k_mm2_per_s": 0.465, "by_temperature_w_per_m_k": {"100 K": 0.422, "150 K": 0.62, "200 K": 0.747, "250 K": 0.828, "300 K": 0.882, "400 K": 0.944, "500 K": 0.977, "600 K": 0.996}, "notes_on_the_results": {"cautions": ["In cell 5, halving or doubling the Gaussian changes the value at 300 K by 10%.", "In every cell, halving or doubling the Gaussian changes the value at 100 K by 12 to 21%."]}}, "minimum_thermal_conductivity": {"method": "Cahill and Pohl's formula, for comparison, with the speeds of sound from Voigt's averages of VASP's r²SCAN+rVV10 elastic constants. For those a learned potential proposed how the ions follow a strain.", "known_error": "For 17 films, the value at 300 K was a median 0.75 of the measured one, and 0.55 to 1.5 for eight in ten. It told them apart no better than one constant does.", "longitudinal_and_transverse_speeds_km_per_s": [8.8, 5.5], "at_300_k_w_per_m_k": 1.3, "at_high_temperature_w_per_m_k": 1.8}, "thermodynamics": {"method": "Our harmonic sums over the same r²SCAN+rVV10 modes of our DFT code, at constant volume.", "known_error": "They weren't checked against measurements. They leave out anharmonicity, expansion, the glass transition and the configurational entropy.", "heat_capacity_j_per_g_k": {"100 K": 0.218, "150 K": 0.394, "200 K": 0.542, "250 K": 0.659, "300 K": 0.749, "400 K": 0.869, "500 K": 0.94, "600 K": 0.984}, "vibrational_entropy_at_300_k_j_per_k_and_mole_of_atoms": 14.0, "zero_point_energy_mev_per_atom": 84.1}, "vibrations": {"method": "Our sums over the same harmonic r²SCAN+rVV10 modes and Allen–Feldman diffusivities of our DFT code, with the cells pooled. A participation ratio is 1 where all atoms share a mode's energy equally.", "known_error": "They weren't checked against measurements. In four cells of various glasses, VASP's wavenumbers agreed within about 5 cm⁻¹ (root mean square). So small a cell describes the lowest band poorly, and overstates a localised mode's participation ratio.", "columns": ["per cent of the modes", "their mean diffusivity in mm²/s", "per cent of the conductivity at 300 K", "their mean participation ratio at Γ", "per cent of the infrared intensity at Γ, by the Born charges of cell 5"], "by_wavenumber_per_cm": {"0 to 100": [1.5, 2.574, 11.8, 0.08, 0.0], "100 to 200": [11.5, 0.799, 27.7, 0.33, 0.7], "200 to 300": [17.4, 0.556, 27.1, 0.43, 1.2], "300 to 400": [17.2, 0.463, 20.1, 0.43, 2.2], "400 to 500": [14.8, 0.287, 9.3, 0.35, 3.0], "500 to 600": [9.4, 0.103, 1.8, 0.19, 7.4], "600 to 700": [9.9, 0.064, 0.9, 0.12, 30.4], "700 to 800": [10.8, 0.066, 0.9, 0.12, 33.6], "800 to 900": [6.0, 0.048, 0.3, 0.08, 17.1], "900 to 1000": [1.2, 0.008, 0.0, 0.02, 3.4], "1000 to 1100": [0.4, 0.0, 0.0, 0.02, 1.1]}}, "run_times": ["r²SCAN+rVV10 relaxation, perturbation theory and Allen–Feldman sums in our DFT code, 5 runs (100 atoms): 501 to 603 s each on 16 vCPUs (AMD EPYC).", "r²SCAN+rVV10 relaxation, perturbation theory with a field and Allen–Feldman sums in our DFT code (100 atoms): 776 s on 16 vCPUs (AMD EPYC)."]}